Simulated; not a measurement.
{"formula": "BaAgZnF6", "space_group": "C2", "property": "electronic permittivity and Born charges", "method": {"name": "HSE06 perturbation theory, with the ions held, on the structure from r²SCAN, in its magnetic order", "program": "dft", "known_error": "In our tests of HSE06 on 15 magnetic insulators, beside four in which it gave no value or didn't finish, the electronic permittivity was typically 6% from the measured one, and no crystal's mean error was much over 10%, except in two compounds of Eu, whose values were 20 and 51% too high, but no tested crystal had a moment on a 4d or 5d metal."}, "notes": ["The indices and the reflectance, at normal incidence, hold well below the gap and above the vibrations, and the polarisability is by Clausius and Mossotti's relation. A single permittivity is a mean over directions, and the single index and the reflectance follow from the mean electronic permittivity. The principal indices are listed lowest first, and the birefringence is their spread.", "Tensors have x along a and y in the plane of a and b, and a Born tensor is that of the atom at its site's listed position, with a row for each direction of the field. An element's sites are numbered in the structure's order.", "The structure's stability wasn't tested in HSE06.", "The remaining notes are on the crystal's structure and ground state.", "r²SCAN can choose the wrong magnetic order, or give one to a crystal that really has none."], "caution": "Some of these results are doubtful; see the notes after them.", "values": {"electronic_permittivity": 2.33, "refractive_index": 1.53, "principal_refractive_indices": [1.456, 1.535, 1.585], "birefringence": 0.128, "reflectance_below_the_gap": 0.043, "electronic_polarisability_Å3_per_formula_unit": 11.1, "electronic_permittivity_tensor": [[2.26, 0, 0.12], [0, 2.51, 0], [0.12, 0, 2.22]], "born_charges_e": [{"site": "Ag", "mean": 2.14, "tensor": [[2.1, 0, 0.26], [0, 2.62, 0], [0.26, 0, 1.72]]}, {"site": "Ba", "mean": 2.68, "tensor": [[2.44, 0, 0.12], [0, 2.62, 0], [-0.01, 0, 2.99]]}, {"site": "Zn", "mean": 2.24, "tensor": [[2.43, 0, -0.14], [0, 2.47, 0], [0.1, 0, 1.8]]}, {"site": "F1", "mean": -1.15, "tensor": [[-1.03, 0.1, -0.38], [0.14, -1.38, 0.16], [-0.44, 0.19, -1.04]]}, {"site": "F2", "mean": -1.2, "tensor": [[-1.17, 0.01, 0.14], [-0.01, -1.24, 0.38], [0.14, 0.42, -1.18]]}, {"site": "F3", "mean": -1.18, "tensor": [[-1.28, -0.23, 0.12], [-0.24, -1.23, -0.46], [0.13, -0.44, -1.03]]}]}, "structure": {"cell": {"a": 5.8, "b": 9.417, "c": 5.54, "beta": 92.41}, "sites": [["Ag", "2a", 0, 0, 0], ["Ba", "2b", 0, 0.3284, 0.5], ["Zn", "2a", 0, 0.6594, 0], ["F", "4c", 0.134, 0.827, 0.203], ["F", "4c", 0.1505, 0.5286, 0.2335], ["F", "4c", 0.197, 0.1571, 0.1901]], "relaxed_in": "r²SCAN", "starting_structure": "a calculated one from the Alexandria database"}, "ground_state": {"method": "r²SCAN", "program": "dft", "energy_above_hull_meV_per_atom": 60, "magnetic_order": "ferromagnetic", "kind_of_order_is_decided_in_this_method": false}, "notes_on_the_results": {"notes": ["Where the gap without exact exchange is narrow or closed, as it is here, HSE06's electronic permittivity can be far off.", "The remaining notes are on the crystal's structure and ground state.", "The magnetic order is undecided, since the lowest states are too close to rank with confidence.", "The gap depends on the order: in r²SCAN and on the same k-points, another state, with opposed spins and no net moment, has a gap that is 0.05 eV wider.", "Without a U, the gap in r²SCAN of a compound with moments on an open d shell can be several times too narrow."]}, "run_times": {"this_property": ["HSE06 single point (9 atoms, 60 k-points, spin-polarised): 20 s on 16 vCPUs (AMD EPYC).", "HSE06 DFPT permittivity and Born charges with their ground state (9 atoms, 60 k-points, further k-points of its own for the field's response, spin-polarised): 4.3 min on 32 vCPUs (Intel Xeon).", "Together these used 2.4 vCPU-hours."]}}